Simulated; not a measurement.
{"formula": "Sr2GaNbO6", "space_group": "I4/m", "property": "phonon spectrum", "method": {"name": "harmonic phonons by finite displacements in r²SCAN", "program": "The DFT code for the forces and phonopy 4.13 for the interpolation, with our own scripts for the force constants and sums", "known_error": "In our tests of r²SCAN on insulators without moments, the highest optical frequency at Γ, without any longitudinal shift, was typically 1.3% from the measured one (91 crystals) and the entropy at 298 K 1.2% (62), with nine in ten within about 6 and 4%, but one soft polar mode was 30% too low."}, "notes": ["The force constants are from frozen waves at 10 distinct wavevectors, on a superlattice that is at least 15 Å across.", "The LO–TO splitting is from Born charges and ε∞ found by perturbation theory with r²SCAN.", "The sums over the modes are given whether or not the crystal survives to each temperature, and leave out anharmonicity and thermal expansion.", "An instability between the calculated wavevectors could be missed, as could a weak one to a uniform strain.", "The Debye temperature is that of a Debye spectrum with the same mean frequency, and can lie far from the usual one, which rests on the sound waves.", "The dispersion's lines are in the reciprocal axes of the conventional cell, and run from Γ up to the wave that doubles the primitive cell. At ζ = 0 the longitudinal modes have their shift for that direction.", "Wavevectors q are in the reciprocal axes of the conventional cell.", "The remaining notes are on the crystal's structure and ground state.", "In a wide-gap oxide of Ti, V, Nb, Ta, Mo or W, the gap in r²SCAN is typically 0 to 15% below the measured edge of absorption, by our tests."], "caution": "Some of these results are doubtful; see the notes after them.", "structure": {"cell": {"a": 5.562, "c": 7.929}, "sites": [["Sr", "4d", 0, 0.5, 0.25], ["Ga", "2a", 0, 0, 0], ["Nb", "2b", 0, 0, 0.5], ["O", "4e", 0, 0, 0.2501], ["O", "8h", 0.2218, 0.2779, 0]], "relaxed_in": "r²SCAN", "starting_structure": "a calculated one from the Materials Cloud three-dimensional crystals database, as copied in the data set Massive Atomic Diversity"}, "values": {"has_imaginary_modes": null, "highest_frequency_cm-1": 834, "optical_frequencies_at_gamma_cm-1": [21, 21, 137, 137, 139, 139, 139, 142, 155, 238, 238, 243, 266, 266, 275, 328, 331, 331, 435, 435, 435, 533, 534, 604, 604, 606, 834], "frequencies_at_zone_boundary_cm-1": {"q = (1/2, 1/2, 0)": [46, 98, 105, 105, 109, 131, 142, 149, 168, 169, 238, 250, 254, 264, 268, 300, 301, 303, 342, 343, 399, 401, 453, 465, 542, 594, 595, 605, 748, 803], "q = (1/2, 0, 1/2)": [84, 99, 105, 106, 118, 121, 161, 167, 177, 184, 204, 210, 242, 248, 264, 270, 290, 302, 368, 373, 386, 388, 459, 467, 488, 490, 622, 626, 793, 811], "q = (0, 0, 1)": [96, 96, 106, 106, 106, 111, 146, 146, 168, 192, 235, 235, 246, 270, 270, 295, 295, 302, 346, 346, 395, 395, 456, 464, 543, 595, 595, 605, 750, 801]}, "dispersion_cm-1": {"(ζ, 0, 0)": {"ζ = 0": [0, 0, 0, 21, 21, 137, 137, 139, 139, 142, 155, 161, 238, 243, 263, 266, 275, 316, 328, 331, 435, 435, 435, 458, 533, 534, 604, 606, 759, 834], "ζ = 1/2": [88, 89, 108, 112, 120, 130, 152, 172, 174, 177, 186, 212, 236, 259, 271, 273, 303, 328, 340, 340, 396, 404, 457, 458, 489, 560, 599, 624, 777, 813], "ζ = 1": [96, 96, 106, 106, 106, 111, 146, 146, 168, 192, 235, 235, 246, 270, 270, 295, 295, 302, 346, 346, 395, 395, 456, 464, 543, 595, 595, 605, 750, 801]}, "(ζ, ζ, 0)": {"ζ = 0": [0, 0, 0, 21, 21, 137, 137, 139, 139, 142, 155, 161, 238, 243, 263, 266, 275, 316, 328, 331, 435, 435, 435, 458, 533, 534, 604, 606, 759, 834], "ζ = 1/4": [32, 75, 83, 120, 122, 124, 133, 144, 157, 167, 178, 218, 241, 252, 257, 282, 287, 292, 338, 339, 419, 419, 447, 451, 538, 568, 600, 601, 755, 823], "ζ = 1/2": [46, 98, 105, 105, 109, 131, 142, 149, 168, 169, 238, 250, 254, 264, 268, 300, 301, 303, 342, 343, 399, 401, 453, 465, 542, 594, 595, 605, 748, 803]}, "(0, 0, ζ)": {"ζ = 0": [0, 0, 0, 21, 21, 137, 137, 139, 139, 139, 142, 169, 238, 238, 266, 266, 275, 315, 331, 331, 435, 435, 435, 465, 533, 534, 604, 604, 759, 834], "ζ = 1/2": [72, 72, 113, 120, 120, 125, 144, 144, 147, 161, 161, 209, 249, 249, 251, 283, 283, 289, 340, 340, 418, 418, 450, 452, 539, 569, 600, 600, 756, 822], "ζ = 1": [96, 96, 106, 106, 106, 111, 146, 146, 168, 192, 235, 235, 246, 270, 270, 295, 295, 302, 346, 346, 395, 395, 456, 464, 543, 595, 595, 605, 750, 801]}}, "density_of_states": {"bin_width_cm-1": 50, "percent_of_modes": [0, 7, 16, 12, 9, 11, 9, 6, 4, 7, 4, 3, 6, 0, 0, 4, 3]}, "mean_frequency_cm-1": 321, "mean_frequency_by_element_cm-1": {"Sr": 128, "Ga": 236, "Nb": 269, "O": 408}, "debye_temperature_of_the_mean_frequency_K": 615, "widest_gap_cm-1": 122, "branch_groups": [{"branches": 24, "range_cm-1": [0, 468], "kinetic_energy_percent": {"O": 51, "Sr": 25, "Ga": 12, "Nb": 12}}, {"branches": 4, "range_cm-1": [486, 626], "kinetic_energy_percent": {"O": 96}}, {"branches": 2, "range_cm-1": [748, 834], "kinetic_energy_percent": {"O": 96}}], "zero_point_energy_meV_per_atom": 59.7, "vibrational_free_energy_meV_per_atom": {"50 K": 59, "100 K": 58, "200 K": 47, "298 K": 28, "600 K": -67, "1000 K": -249}, "vibrational_entropy_J_per_K_mol_atoms": {"50 K": 1.4, "100 K": 5.7, "200 K": 14.7, "298 K": 22.0, "600 K": 37.3, "1000 K": 49.5}, "isochoric_heat_capacity_J_per_K_mol_atoms": {"50 K": 3.5, "100 K": 9.3, "200 K": 16.5, "298 K": 19.9, "600 K": 23.4, "1000 K": 24.4}, "isochoric_specific_heat_at_298_K_J_per_g_K": 0.46, "mean_on_site_force_constant_N_per_m": {"Sr": 102, "Ga": 261, "Nb": 503, "O": 193}, "rms_displacement_along_one_axis_at_298_K_Å": null, "rms_displacement_along_one_axis_at_0_K_Å": null, "rms_displacement_by_axis_at_298_K_Å": null}, "ground_state": {"method": "r²SCAN", "program": "dft", "energy_above_hull_meV_per_atom": 0, "magnetic_order": "none"}, "notes_on_the_results": {"notes": ["The optical frequencies at Γ are without the shift of the longitudinal modes, which takes none above the highest.", "The zone's boundary is listed only where a wave doubles the cell. The softest mode there has 78% of its kinetic energy on O and 22% on Sr. O moves furthest.", "A mode at Γ or on the zone's boundary is too soft, beside the calculation's noise, to be sure of its frequency or that it's real, so the displacements are unsettled and may be far off, and the sums at 50 to 200 K are less sure than the rest."]}, "run_times": {"this_property": ["r²SCAN single point, 45 runs: from 7 s (10 atoms, 4×4×4 k-mesh) to 23 s (20 atoms, 32 k-points) on 4 vCPUs (AMD EPYC), summing to 12 min.", "r²SCAN single point, 51 runs (40 atoms, 16 k-points): 8 to 19 s each on 16 vCPUs (AMD EPYC), summing to 11 min.", "r²SCAN DFPT permittivity and Born charges with their ground state (10 atoms, 4×4×4 k-mesh, further k-points of its own for the field's response): 17 s on 4 vCPUs (AMD EPYC).", "phonopy, phonon spectrum and thermal properties from given force constants (10 atoms): 7 s on 4 vCPUs (AMD EPYC).", "phonopy, phonon density of states from given force constants (10 atoms): 5 s on 4 vCPUs (AMD EPYC).", "phonopy, phonon dispersion from given force constants (10 atoms): 2 s on 4 vCPUs (AMD EPYC).", "Together these used 3.9 vCPU-hours."]}}